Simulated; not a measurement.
{"formula": "K2NaInAs2", "space_group": "Ibam", "property": "orbital make-up of the electronic states", "method": {"name": "r²SCAN+rVV10, with Löwdin's projections of the states", "program": "our DFT code", "known_error": "In our tests on 61 crystals, our DFT code and VASP agreed within 0.05 eV on a centre and 1 point on a share nine times in ten, but another choice of orbitals often changes a share by 10 to 60% of itself, and typically moves a centre by 0.1 eV, or by 0.3 for an early metal's d and 0.7 for a metal's p."}, "notes": ["Our DFT code projects the states on free atoms' orbitals, made orthogonal by Löwdin's method, and our own script averages over energy, so counts and shares are approximate.", "A shell's centre is the mean energy of the middle 80% of its filled states, over all its element's atoms, and its marks are the means around their 10% and 90% points. Its count includes its share of the bonds, so a formally empty shell has one too.", "Energies are from the valence-band top, and states are counted down to −17 eV. A shell may have gaps between its marks, so its centre is a mean and needn't be a level. Weight in a distant band can pull a mark far out, and the centre too.", "The shares of the highest filled and the lowest empty state are means over any states that are degenerate with them. Those within 0.3 eV can differ, since a flatter band nearby can outweigh that state.", "These states are calculated without spin–orbit coupling, which would split In 5p.", "The remaining notes are on the crystal's structure and ground state.", "A real form can lie above another if it is made at high pressure or temperature. DFT can also misrank two forms, as r²SCAN puts rutile above anatase, and hcp Co above bcc.", "The gap in r²SCAN+rVV10 is typically 20 to 30% too narrow, by our tests."], "caution": "Some of these results are doubtful; see the notes after them.", "structure": {"cell": {"a": 6.72, "b": 15.215, "c": 6.738}, "sites": [["K", "8j", 0.2385, 0.175, 0], ["Na", "4a", 0, 0, 0.25], ["In", "4b", 0.5, 0, 0.25], ["As", "8j", 0.2192, 0.398, 0]], "relaxed_in": "r²SCAN+rVV10", "starting_structure": "a measured one from the Crystallography Open Database"}, "values": {"filled_shells": {"K 3p": {"electrons_per_atom": 6.0, "centre_eV": -14.54, "lower_mark_eV": -14.7, "upper_mark_eV": -14.4}, "In 5s": {"electrons_per_atom": 1.1, "centre_eV": -5.44, "lower_mark_eV": -10.4, "upper_mark_eV": -4.3}, "In 5p": {"electrons_per_atom": 1.8, "centre_eV": null, "lower_mark_eV": null, "upper_mark_eV": -1.2}, "As 4s": {"electrons_per_atom": 1.7, "centre_eV": -9.53, "lower_mark_eV": -10.5, "upper_mark_eV": -6.2}, "As 4p": {"electrons_per_atom": 4.3, "centre_eV": -1.27, "lower_mark_eV": -3.7, "upper_mark_eV": -0.3}}, "shares_within_0.3_eV_of_the_valence_band_top_percent": {"As 4p": 95, "In 5p": 1, "the rest": 4}, "shares_within_0.3_eV_of_the_conduction_band_bottom_percent": {"As 4s": 26, "As 4p": 18, "In 5s": 6, "the rest": 50}, "shares_of_the_highest_filled_state_percent": {"As 4p": 97, "the rest": 3}, "shares_of_the_lowest_empty_state_percent": {"As 4s": 29, "As 4p": 9, "In 5s": 5, "the rest": 56}}, "ground_state": {"method": "r²SCAN+rVV10", "program": "our DFT code", "energy_above_hull_meV_per_atom": 9, "magnetic_order": "none"}, "notes_on_the_results": {"notes": ["Part of In 5p lies far down, among the s bands, which pull its lower mark down to −9.8 eV, and can pull its centre too, which comes out at −4.01 eV, so neither is given as a value.", "The highest energy at which K 3p holds most of the states is −14.43 eV, with no empty range between that and the next filled states.", "The rest of the states lies in shells that aren't named, such as most elements' outer s, or in no orbital, as between the atoms. At the conduction-band bottom it is so large that the named shells are a poor description. Most metals' empty p shells aren't projected on, so their neighbours' counts and shares take in part of that weight.", "The remaining notes are on the crystal's structure and ground state.", "The crystal lies 9 meV per atom above another structure of this formula, one built by analogy with a form of K₂LiInAs₂, in space group Cmce."]}, "run_times": {"this_property": ["Our DFT code, r²SCAN+rVV10 single point with density of states (12 atoms, 4×4×4 k-mesh, 9×9×9 k-mesh for the density of states): 32 s on 16 vCPUs (AMD EPYC)."]}}